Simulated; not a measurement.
{"subject": "Diffusion of Br along the coincidence interface of Cu(111) with bcc Ta(110)", "series": ["Solutes and the host's own atoms diffusing along the coincidence interface of Cu(111) with bcc Ta(110), in which the moving element changes", "Diffusion of Br along interfaces of Cu (fcc), in which the liner or cap changes"], "method": "Plane-wave PAW r²SCAN, at a cutoff of 450 eV, with no spin–orbit coupling, zero-point energy, tunnelling or entropy. The periodic cell has 138 sites and one defect, 8.8 Å from its images. Its size is fixed, as are the atoms at its second interface, 14.7 Å away through the Cu and 9.3 Å on the other side. The perfect crystal's cell has 108 sites, and meshes that are about as dense. A learned potential proposed the defect's forms and the hops between them, some of several atoms at once, from 4.5 Å into the Cu, where heights are negative, to 1.0 Å beyond the interface. The guest wasn't tried on the sites of the Ta or inside that, where it may lie lower. An optimiser of ours then relaxed on r²SCAN's forces the forms that might be lowest, and the forms and saddles of the lowest routes, aiming at 0.03 eV/Å, on 5 k-points and with a Gaussian smearing of 0.25 eV. Those runs had no spin. It passed by those of the host's hops that the potential, corrected by the case's DFT results, put about 0.3 eV or more under their route's top. For some lesser hop it found only a path that stays under the route's top, and no saddle. Hops in which atoms pass from site to site in a ring round the cell were left out. Each relaxed hop was traced from end to end, in steps that move no atom by more than about 1 Å, so a short one may have no points but its ends and its top. No frequencies were calculated. Each energy is a single point on 31 k-points, with a search for lower electronic states, extrapolated from a smearing of 0.15 eV. There the program solves a few k-points and interpolates to the rest, and the search's trials take a coarser mesh. The other methods are such single points on r²SCAN's deciding structures, on 31 k-points, scaled to their own volume of Cu: PBEsol (360 eV, lengths × 0.9964) and RPBE (360 eV, lengths × 1.0269). Lengths, charges and moments are r²SCAN's. A route is a chain of hops that carries Br on without end, at least partly along the named direction, and its migration barrier is its highest point over that defect's lowest form. A guest and its vacancy or extra atom travel together, within about half the cell's width, so routes on which they part are left out. Each activation energy counts from the lowest state in its own cell, so where the interface binds the mover it can have a higher one than the crystal and still carry more. An activation energy adds the cost of forming that defect from the lowest state of Br in the same cell, with the host's atoms taken from or given to the perfect crystal.", "known_errors": "In random cases without a gap, a second search, twice as hard and on another potential, changed the easiest direction's value by 0.03 eV on average (2% of the mean value), and by over 0.1 eV in 4 of 32, and the other direction's by 0.02 eV on average (1% of the mean value), and by over 0.1 eV in 3 of 32. In tests, mostly of metals' grain boundaries, a new search in a cell of about twice the area changed the easiest direction's value by 0.15 eV on average (8% of the mean value), and by over 0.1 eV in 7 of 12, and the other direction's by 0.13 eV on average (6% of the mean value), and by over 0.1 eV in 3 of 11. One ordered boundary or interface at 0 K isn't a real one, which is more disordered and has many routes.", "lab_check": "This sort missed its lab check, of activation energies along wires' interfaces. Differences between liners or caps were off by 0.39 eV, or 128% of their measured size. Real liners and caps are often amorphous, and ours are crystals.", "clean_interface": {"method": "r²SCAN", "surface_cells_of_wire_and_partner": [14, 10], "angle_between_their_shortest_lattice_vectors_deg": 10.2, "wire_strain_percent": 0, "partner_principal_strains_percent": [3.1, -2.7], "wire_thickness_A": 14.7, "partner_thickness_A": 9.2, "wire_atoms_in_a_full_layer": 14, "wire_atoms_added_at_the_interface": 0, "wires_outer_layers": [{"atoms": 14, "spacing_from_the_partners_first_layer_A": 2.31}], "pairs_across_the_interface": {"Cu-Ta": {"shortest_A": 2.53, "within_3.62_A": {"pairs_per_nm2": 58.1, "mean_A": 2.99}}}, "work_of_separation_J_m2": 3.49, "work_of_parting_one_layer_within_the_wire_J_m2": 3.08, "found_by": "learned potentials' searches over translations and the number of the wire's atoms, with the lowest forms relaxed in r²SCAN. The orientation and termination were chosen, and the interface was kept sharp."}, "doubts": ["Some of these results are doubtful; see the notes after them."], "in_the_perfect_crystal": [{"defect": "Br on a site", "searched": {"PET-MAD": {"starts": 5, "forms": 1}, "r²SCAN": {"forms": 1}}, "forms": [{"form": "A", "Br": {"neighbours_A": {"Cu": [2.64, 2.64, 2.64, 2.64, 2.64, 2.64, 2.64, 2.64, 2.64, 2.64, 2.64, 2.64]}, "next_atom_beyond_those_A": 3.6, "Voronoi_volume_A3": 13.0, "from_the_nearest_Cu_site_A": 0.0, "Bader_charge_e": -0.46}, "over_the_lowest_form_eV": {"r²SCAN": 0.0}}], "lowest_form_over_the_lowest_state_of_Br_here_eV": {"r²SCAN": 0.0, "PBEsol": 0.0, "RPBE": 0.0}}, {"defect": "Br in place of Cu, with one Cu vacancy", "searched": {"PET-MAD": {"starts": 20, "forms": 5, "paths": 9}, "r²SCAN": {"forms": 2, "paths": 2, "further_tops_looked_at": 1}}, "forms": [{"form": "A", "Br": {"neighbours_A": {"Cu": [2.43, 2.43, 2.43, 2.44, 2.69, 2.7]}, "next_atom_beyond_those_A": 3.02, "Voronoi_volume_A3": 15.3, "from_the_nearest_Cu_site_A": 0.75, "Bader_charge_e": -0.44}, "emptiest_Cu_site_before_it_was_emptied": {"neighbours_A": {"Cu": [2.53, 2.53, 2.53, 2.53, 2.53, 2.53, 2.53, 2.53, 2.53, 2.53, 2.53, 2.53]}, "next_atom_beyond_those_A": 3.58, "Voronoi_volume_A3": 11.4}, "nearest_atom_to_that_site_now_A": 1.78, "Br_to_that_A": 1.78, "over_the_lowest_form_eV": {"r²SCAN": 0.0}}, {"form": "B", "Br": {"neighbours_A": {"Cu": [2.63, 2.63, 2.63, 2.63, 2.63, 2.63, 2.63, 2.64, 2.64, 2.64, 2.66, 2.66]}, "next_atom_beyond_those_A": 3.58, "Voronoi_volume_A3": 13.0, "from_the_nearest_Cu_site_A": 0.01, "Bader_charge_e": -0.46}, "emptiest_Cu_site_before_it_was_emptied": {"neighbours_A": {"Cu": [2.53, 2.53, 2.53, 2.53, 2.53, 2.53, 2.53, 2.53, 2.53, 2.53, 2.53, 2.53]}, "next_atom_beyond_those_A": 3.58, "Voronoi_volume_A3": 11.4}, "nearest_atom_to_that_site_now_A": 2.41, "Br_to_that_A": 4.37, "over_the_lowest_form_eV": {"r²SCAN": 0.77}}], "lowest_form_over_the_lowest_state_of_Br_here_eV": {"r²SCAN": 0.37, "PBEsol": 0.56, "RPBE": 0.32}, "main_hops": [{"hop": 1, "between_forms": ["A", "A"], "atoms_that_move_A": [["Br", 1.03]], "Br_at_the_top": {"neighbours_A": {"Cu": [2.4, 2.4, 2.4, 2.41]}, "next_atom_beyond_those_A": 2.84, "Voronoi_volume_A3": 15.7, "Bader_charge_e": -0.44}, "top_over_its_two_ends_eV": {"r²SCAN": [0.02, 0.02]}, "top_over_the_lowest_form_eV": {"r²SCAN": 0.02}}, {"hop": 2, "between_forms": ["A", "B"], "atoms_that_move_A": [["Cu", 2.42]], "Cu_at_the_top": {"neighbours_A": {"Cu": [2.32, 2.34, 2.36, 2.38]}, "next_atom_beyond_those_A": 2.63, "Voronoi_volume_A3": 14.4, "Bader_charge_e": 0.08}, "top_over_its_two_ends_eV": {"r²SCAN": [1.07, 0.3]}, "top_over_the_lowest_form_eV": {"r²SCAN": 1.07}}], "lowest_route_in_any_direction": {"hops_in_a_repeat": 7, "repeat_A": 2.53, "highest_hop": 2, "migration_barrier_eV": {"r²SCAN": 1.07, "PBEsol": 1.03, "RPBE": 0.93}}}, {"defect": "Br as an interstitial, or on a site beside an interstitial Cu atom", "not_calculated": "The learned potential put this defect's forms, and any routes that it found, over 1 eV above another's."}], "at_the_interface": [{"defect": "Br on a site", "searched": {"PET-MAD": {"starts": 44, "forms": 28}, "r²SCAN": {"forms": 6}}, "forms": [{"form": "A", "Br": {"height_A": -0.63, "neighbours_A": {"Cu": [2.45, 2.46, 2.76, 2.9, 2.92, 2.95], "Ta": [2.51, 2.7, 2.86, 2.99]}, "next_atom_beyond_those_A": 3.09, "Voronoi_volume_A3": 15.0, "from_the_nearest_Cu_site_A": 0.47, "Bader_charge_e": -0.66}, "over_the_lowest_form_eV": {"r²SCAN": 0.0}}, {"form": "B", "Br": {"height_A": -0.66, "neighbours_A": {"Cu": [2.4, 2.47, 2.72, 2.85, 2.9, 3.03], "Ta": [2.52, 2.71, 2.75]}, "next_atom_beyond_those_A": 3.06, "Voronoi_volume_A3": 15.0, "from_the_nearest_Cu_site_A": 0.54, "Bader_charge_e": -0.66}, "over_the_lowest_form_eV": {"r²SCAN": 0.03}}, {"form": "C", "Br": {"height_A": -0.64, "neighbours_A": {"Cu": [2.43, 2.49, 2.77, 2.8, 2.89, 2.98], "Ta": [2.52, 2.71, 2.73]}, "next_atom_beyond_those_A": 3.12, "Voronoi_volume_A3": 15.1, "from_the_nearest_Cu_site_A": 0.55, "Bader_charge_e": -0.67}, "over_the_lowest_form_eV": {"r²SCAN": 0.05}}], "lowest_form_over_the_lowest_state_of_Br_here_eV": {"r²SCAN": 0.52, "PBEsol": 0.37, "RPBE": 0.36}}, {"defect": "Br in place of Cu, with one Cu vacancy", "searched": {"PET-MAD": {"starts": 292, "forms": 205, "paths": 571}, "r²SCAN": {"forms": 71, "paths": 51, "further_tops_looked_at": 43}}, "forms": [{"form": "A", "Br": {"height_A": -0.71, "neighbours_A": {"Cu": [2.5, 2.58, 2.7], "Ta": [2.57, 2.62, 2.85, 3.12]}, "next_atom_beyond_those_A": 3.19, "Voronoi_volume_A3": 17.1, "from_the_nearest_Cu_site_A": 0.77, "Bader_charge_e": -0.65}, "emptiest_Cu_site_before_it_was_emptied": {"height_A": -1.41, "neighbours_A": {"Cu": [2.42, 2.44, 2.44, 2.45, 2.47, 2.48, 2.49, 2.5, 2.63], "Ta": [2.54]}, "next_atom_beyond_those_A": 3.35, "Voronoi_volume_A3": 11.9}, "nearest_atom_to_that_site_now_A": 1.92, "Br_to_that_A": 1.92, "over_the_lowest_form_eV": {"r²SCAN": 0.0}}, {"form": "B", "Br": {"height_A": -0.74, "neighbours_A": {"Cu": [2.46, 2.57, 2.68], "Ta": [2.58, 2.67, 2.72]}, "next_atom_beyond_those_A": 3.17, "Voronoi_volume_A3": 16.9, "from_the_nearest_Cu_site_A": 1.05, "Bader_charge_e": -0.65}, "emptiest_Cu_site_before_it_was_emptied": {"height_A": -1.41, "neighbours_A": {"Cu": [2.41, 2.42, 2.43, 2.45, 2.46, 2.49, 2.5, 2.53, 2.62], "Ta": [2.53]}, "next_atom_beyond_those_A": 3.44, "Voronoi_volume_A3": 11.8}, "nearest_atom_to_that_site_now_A": 1.65, "Br_to_that_A": 1.65, "over_the_lowest_form_eV": {"r²SCAN": 0.01}}, {"form": "C", "Br": {"height_A": -0.71, "neighbours_A": {"Cu": [2.52, 2.55, 2.79, 3.07], "Ta": [2.57, 2.61, 2.89, 3.06]}, "next_atom_beyond_those_A": 3.17, "Voronoi_volume_A3": 17.1, "from_the_nearest_Cu_site_A": 0.81, "Bader_charge_e": -0.65}, "emptiest_Cu_site_before_it_was_emptied": {"height_A": -1.41, "neighbours_A": {"Cu": [2.41, 2.42, 2.43, 2.45, 2.46, 2.49, 2.5, 2.53, 2.62], "Ta": [2.53]}, "next_atom_beyond_those_A": 3.44, "Voronoi_volume_A3": 11.8}, "nearest_atom_to_that_site_now_A": 1.84, "Br_to_that_A": 1.84, "over_the_lowest_form_eV": {"r²SCAN": 0.03}}, {"form": "D", "Br": {"height_A": -0.7, "neighbours_A": {"Cu": [2.38, 2.66, 2.78, 2.99], "Ta": [2.55, 2.68, 2.77]}, "next_atom_beyond_those_A": 3.14, "Voronoi_volume_A3": 17.1, "from_the_nearest_Cu_site_A": 1.16, "Bader_charge_e": -0.65}, "emptiest_Cu_site_before_it_was_emptied": {"height_A": -1.2, "neighbours_A": {"Cu": [2.41, 2.41, 2.43, 2.5, 2.54, 2.56, 2.59, 2.6, 2.69], "Ta": [2.7, 2.79]}, "next_atom_beyond_those_A": 3.46, "Voronoi_volume_A3": 12.5}, "nearest_atom_to_that_site_now_A": 1.48, "Br_to_that_A": 1.48, "over_the_lowest_form_eV": {"r²SCAN": 0.46}}, {"form": "E", "Br": {"height_A": -1.2, "neighbours_A": {"Cu": [2.41, 2.44, 2.63, 2.67, 2.73, 2.79, 2.81, 3.01], "Ta": [2.64, 2.93]}, "next_atom_beyond_those_A": 3.47, "Voronoi_volume_A3": 15.7, "from_the_nearest_Cu_site_A": 0.36, "Bader_charge_e": -0.54}, "emptiest_Cu_site_before_it_was_emptied": {"height_A": -3.3, "neighbours_A": {"Cu": [2.47, 2.48, 2.5, 2.51, 2.53, 2.53, 2.54, 2.55, 2.55, 2.58, 2.59, 2.59]}, "next_atom_beyond_those_A": 3.42, "Voronoi_volume_A3": 11.5}, "nearest_atom_to_that_site_now_A": 2.33, "Br_to_that_A": 2.33, "over_the_lowest_form_eV": {"r²SCAN": 1.28}}, {"form": "F", "Br": {"height_A": -0.67, "neighbours_A": {"Cu": [2.42, 2.63, 2.7, 2.78, 2.9, 2.97, 3.06, 3.17], "Ta": [2.49, 2.83, 2.83, 3.15]}, "next_atom_beyond_those_A": 3.7, "Voronoi_volume_A3": 15.8, "from_the_nearest_Cu_site_A": 0.49, "Bader_charge_e": -0.65}, "emptiest_Cu_site_before_it_was_emptied": {"height_A": -1.2, "neighbours_A": {"Cu": [2.4, 2.41, 2.42, 2.48, 2.5, 2.59, 2.6, 2.63, 2.69], "Ta": [2.67, 2.81]}, "next_atom_beyond_those_A": 3.53, "Voronoi_volume_A3": 12.5}, "nearest_atom_to_that_site_now_A": 2.19, "Br_to_that_A": 2.69, "over_the_lowest_form_eV": {"r²SCAN": 1.32}}, {"form": "G", "Br": {"height_A": -0.8, "neighbours_A": {"Cu": [2.43, 2.5, 2.63, 2.76, 2.84, 2.95, 2.95, 3.01], "Ta": [2.54, 2.77, 2.92]}, "next_atom_beyond_those_A": 3.43, "Voronoi_volume_A3": 15.2, "from_the_nearest_Cu_site_A": 0.35, "Bader_charge_e": -0.63}, "emptiest_Cu_site_before_it_was_emptied": {"height_A": -3.24, "neighbours_A": {"Cu": [2.48, 2.5, 2.5, 2.51, 2.53, 2.54, 2.55, 2.55, 2.55, 2.58, 2.59, 2.67]}, "next_atom_beyond_those_A": 3.35, "Voronoi_volume_A3": 11.6}, "nearest_atom_to_that_site_now_A": 2.42, "Br_to_that_A": 3.02, "over_the_lowest_form_eV": {"r²SCAN": 1.57}}], "lowest_form_over_the_lowest_state_of_Br_here_eV": {"r²SCAN": 0.0, "PBEsol": 0.0, "RPBE": 0.0}, "main_hops": [{"hop": 1, "between_forms": ["E", "D"], "atoms_that_move_A": [["Cu", 2.68], ["Br", 1.06]], "Br_at_the_top": {"height_A": -0.7, "neighbours_A": {"Cu": [2.3, 2.4, 2.61, 2.93, 2.93], "Ta": [2.54, 2.66, 2.75]}, "next_atom_beyond_those_A": 3.02, "Voronoi_volume_A3": 14.8, "Bader_charge_e": -0.68}, "top_over_its_two_ends_eV": {"r²SCAN": [0.69, 1.52]}, "top_over_the_lowest_form_eV": {"r²SCAN": 1.98}}, {"hop": 2, "between_forms": ["F", "G"], "atoms_that_move_A": [["Cu", 2.44]], "Cu_at_the_top": {"height_A": -2.2, "neighbours_A": {"Cu": [2.37, 2.38, 2.39, 2.6, 2.68, 2.73, 2.8], "Br": [2.82]}, "next_atom_beyond_those_A": 2.97, "Voronoi_volume_A3": 15.4, "Bader_charge_e": 0.09}, "top_over_its_two_ends_eV": {"r²SCAN": [0.76, 0.51]}, "top_over_the_lowest_form_eV": {"r²SCAN": 2.08}}], "lowest_route_along_[-101]": {"highest_hop": 2, "migration_barrier_eV": {"r²SCAN": 2.08, "PBEsol": 2.01, "RPBE": 1.76}}, "lowest_route_along_[1-21]": {"highest_hop": 2, "migration_barrier_eV": {"r²SCAN": 2.08, "PBEsol": 2.01, "RPBE": 1.76}}}, {"defect": "Br as an interstitial, or on a site beside an interstitial Cu atom", "searched": {"PET-MAD": {"starts": 311, "forms": 116, "paths": 884}, "r²SCAN": {"forms": 21, "paths": 6, "further_tops_looked_at": 36}}, "forms": [{"form": "A", "Br": {"height_A": 0.76, "neighbours_A": {"Ta": [2.39, 2.4, 2.5, 2.52, 2.68], "Cu": [2.48, 2.73, 2.98]}, "next_atom_beyond_those_A": 3.22, "Voronoi_volume_A3": 14.2, "from_the_nearest_Cu_site_A": 2.02, "Bader_charge_e": -0.99}, "host_atoms_well_off_their_sites": 1, "over_the_lowest_form_eV": {"r²SCAN": 0.0}}, {"form": "B", "Br": {"height_A": 0.75, "neighbours_A": {"Ta": [2.39, 2.4, 2.5, 2.52, 2.68], "Cu": [2.49, 2.73, 2.98]}, "next_atom_beyond_those_A": 3.21, "Voronoi_volume_A3": 14.3, "from_the_nearest_Cu_site_A": 2.01, "Bader_charge_e": -0.99}, "host_atoms_well_off_their_sites": 1, "over_the_lowest_form_eV": {"r²SCAN": 0.01}}, {"form": "C", "Br": {"height_A": 0.73, "neighbours_A": {"Ta": [2.39, 2.4, 2.5, 2.52, 2.69], "Cu": [2.5, 2.69, 2.84]}, "next_atom_beyond_those_A": 3.32, "Voronoi_volume_A3": 14.2, "from_the_nearest_Cu_site_A": 2.3, "Bader_charge_e": -0.99}, "host_atoms_well_off_their_sites": 1, "over_the_lowest_form_eV": {"r²SCAN": 0.04}}, {"form": "D", "Br": {"height_A": 0.72, "neighbours_A": {"Ta": [2.39, 2.41, 2.49, 2.52, 2.71], "Cu": [2.54, 2.68, 2.72]}, "next_atom_beyond_those_A": 3.45, "Voronoi_volume_A3": 14.1, "from_the_nearest_Cu_site_A": 2.17, "Bader_charge_e": -0.99}, "host_atoms_well_off_their_sites": 1, "over_the_lowest_form_eV": {"r²SCAN": 0.35}}, {"form": "E", "Br": {"height_A": -0.92, "neighbours_A": {"Cu": [2.53, 2.56, 2.58, 2.61, 2.75, 2.86, 2.87, 2.95, 2.97, 3.13], "Ta": [2.6, 2.64]}, "next_atom_beyond_those_A": 3.43, "Voronoi_volume_A3": 14.6, "from_the_nearest_Cu_site_A": 0.3, "Bader_charge_e": -0.59}, "Cu_atom_farthest_off_a_site": {"height_A": 0.18, "neighbours_A": {"Cu": [2.24, 2.28, 2.38], "Ta": [2.36, 2.4, 2.53, 2.64]}, "next_atom_beyond_those_A": 3.08, "Voronoi_volume_A3": 12.5, "from_the_nearest_Cu_site_A": 1.88}, "Br_to_that_A": 3.13, "host_atoms_well_off_their_sites": 1, "over_the_lowest_form_eV": {"r²SCAN": 0.8}}], "lowest_form_over_the_lowest_state_of_Br_here_eV": {"r²SCAN": 1.81, "PBEsol": 1.49, "RPBE": 1.15}, "main_hops": [{"hop": 1, "between_forms": ["D", "one that isn't listed"], "atoms_that_move_A": [["Br", 2.96], ["Cu", 2.07], ["Cu", 1.36]], "Br_at_the_top": {"height_A": -0.62, "neighbours_A": {"Cu": [2.23, 2.3, 2.32, 2.75, 2.79, 2.82], "Ta": [2.52, 2.54]}, "next_atom_beyond_those_A": 3.11, "Voronoi_volume_A3": 13.4, "Bader_charge_e": -0.64}, "top_over_the_lowest_form_eV": {"r²SCAN": 1.34}}, {"hop": 2, "between_forms": ["D", "E"], "atoms_that_move_A": [["Cu", 2.89], ["Br", 2.24], ["Cu", 1.66]], "Br_at_the_top": {"height_A": -0.61, "neighbours_A": {"Cu": [2.39, 2.49, 2.49, 2.82, 2.88], "Ta": [2.51, 2.65, 2.86]}, "next_atom_beyond_those_A": 3.11, "Voronoi_volume_A3": 15.0, "Bader_charge_e": -0.64}, "top_over_its_two_ends_eV": {"r²SCAN": [1.07, 0.62]}, "top_over_the_lowest_form_eV": {"r²SCAN": 1.42}}], "lowest_route_along_[-101]": {"highest_hop": 2, "migration_barrier_eV": {"r²SCAN": 1.42, "PBEsol": 1.54, "RPBE": 1.15}}, "lowest_route_along_[1-21]": {"highest_hop": 2, "migration_barrier_eV": {"r²SCAN": 1.42, "PBEsol": 1.54, "RPBE": 1.15}}}], "result": {"in the perfect crystal": {"carried_in_r²SCAN_by": "Br in place of Cu, with one Cu vacancy", "activation_energy_eV": {"r²SCAN": 1.44, "PBEsol": 1.59, "RPBE": 1.25}}, "along [-101]": {"carried_in_r²SCAN_by": "Br in place of Cu, with one Cu vacancy", "activation_energy_eV": {"r²SCAN": 2.08, "PBEsol": 2.01, "RPBE": 1.76}}, "along [1-21]": {"carried_in_r²SCAN_by": "Br in place of Cu, with one Cu vacancy", "activation_energy_eV": {"r²SCAN": 2.08, "PBEsol": 2.01, "RPBE": 1.76}}, "segregation_energy_eV_negative_if_bound": {"r²SCAN": -1.31, "PBEsol": -1.11, "RPBE": -1.15}, "easiest_top_over_the_lowest_state_in_the_perfect_crystal_eV": {"r²SCAN": 0.77, "PBEsol": 0.89, "RPBE": 0.6}, "easiest_direction_less_the_perfect_crystal_eV": {"r²SCAN": 0.63, "PBEsol": 0.42, "RPBE": 0.51}, "agreement": "The methods agree on the sign. In r²SCAN, PBEsol and RPBE the activation energy is higher along the interface. They span 0.21 eV, or 33% of the largest.", "with_the_segregation_energy_counted": {"about": "That difference plus the segregation energy is the change in the activation energy of the flux of Br, while it's dilute and in equilibrium with the perfect crystal. A strongly bound one soon fills its sites, and then gains less.", "easiest_direction_less_the_perfect_crystal_eV": {"r²SCAN": -0.68, "PBEsol": -0.7, "RPBE": -0.64}, "agreement": "The methods agree on the sign. In r²SCAN, PBEsol and RPBE that flux has a lower activation energy along the interface. They span 0.06 eV, or 9% of the largest."}, "log10_rates": {"about": "The common logarithm of (kT/h) exp(−E/kT), per second, with that activation energy as E. The prefactor is assumed, and entropies and correlation are left out, so it may be off by a few powers of ten.", "at_100_C": {"easiest direction": {"r²SCAN": -15.2, "PBEsol": -14.3, "RPBE": -10.9, "spread": 4.3}, "perfect crystal": {"r²SCAN": -6.6, "PBEsol": -8.6, "RPBE": -4.0, "spread": 4.6}}, "at_400_C": {"easiest direction": {"r²SCAN": -2.4, "PBEsol": -1.9, "RPBE": -0.0, "spread": 2.4}, "perfect crystal": {"r²SCAN": 2.4, "PBEsol": 1.2, "RPBE": 3.8, "spread": 2.6}}}}, "structures": {"of": "Br in place of Cu, with one Cu vacancy, at the interface, relaxed in r²SCAN", "cell_A": [[7.5846, 4.379, 0.0], [-2.5282, 8.7579, 0.0], [0.9129, 1.7468, 23.9855]], "interface_at_z_A": 11.99, "symbols": "Ta Ta Ta Ta Ta Ta Ta Ta Ta Ta Cu Cu Cu Cu Cu Cu Cu Cu Cu Cu Cu Cu Cu Cu Ta Ta Ta Ta Ta Ta Ta Ta Ta Ta Ta Ta Ta Ta Ta Ta Ta Ta Ta Ta Ta Ta Ta Ta Ta Ta Ta Ta Ta Ta Cu Cu Cu Cu Cu Cu Cu Cu Cu Cu Cu Cu Cu Cu Cu Cu Cu Cu Cu Cu Cu Cu Cu Cu Cu Cu Cu Cu Cu Cu Cu Cu Cu Cu Cu Cu Cu Cu Cu Cu Cu Cu Cu Cu Cu Cu Cu Cu Cu Cu Cu Cu Cu Cu Cu Cu Cu Cu Cu Cu Cu Cu Cu Cu Cu Cu Cu Cu Cu Cu Cu Cu Cu Cu Cu Cu Cu Cu Cu Cu Cu Cu Br", "lowest_form_A": [[3.62, 4.77, 20.0], [0.04, 10.9, 20.0], [2.33, 9.19, 20.1], [1.36, 6.51, 20.11], [0.34, 3.87, 20.05], [6.9, 5.65, 20.02], [3.34, 11.82, 20.03], [-0.98, 8.27, 20.04], [5.62, 10.02, 20.08], [4.63, 7.39, 20.05], [4.9, 8.84, 22.41], [6.29, 11.15, 22.4], [5.03, 13.2, 22.3], [6.22, 6.82, 22.32], [1.11, 6.77, 22.62], [0.08, 9.01, 22.3], [1.11, 2.26, 22.24], [7.39, 9.02, 22.46], [2.48, 8.84, 22.6], [1.38, 11.19, 22.22], [2.27, 4.45, 22.22], [3.82, 10.99, 22.42], [5.09, 4.63, 22.24], [3.55, 6.62, 22.31], [6.33, 7.92, 13.11], [5.5, 5.27, 13.08], [5.07, 12.18, 13.16], [4.0, 9.57, 13.18], [2.96, 6.97, 13.2], [1.91, 4.31, 13.08], [0.98, 1.69, 13.09], [1.84, 11.34, 13.12], [0.78, 8.73, 13.17], [-0.23, 6.13, 13.15], [0.36, 3.91, 15.44], [6.95, 5.66, 15.43], [-0.9, 8.28, 15.45], [5.66, 10.03, 15.46], [4.66, 7.4, 15.43], [3.66, 4.77, 15.38], [0.1, 10.91, 15.38], [3.4, 11.79, 15.44], [2.38, 9.16, 15.47], [1.37, 6.53, 15.48], [1.99, 4.34, 17.72], [0.97, 1.71, 17.72], [0.72, 8.71, 17.78], [-0.28, 6.08, 17.79], [6.27, 7.84, 17.75], [5.26, 5.22, 17.72], [1.72, 11.34, 17.72], [5.02, 12.22, 17.75], [4.0, 9.6, 17.79], [2.99, 6.97, 17.77], [5.28, 6.42, 0.51], [-1.06, 4.24, 0.58], [5.32, 10.84, 0.46], [6.56, 4.24, 0.4], [1.49, 4.2, 0.51], [0.22, 6.46, 0.59], [-1.0, 8.67, 0.38], [0.22, 2.04, 0.42], [2.78, 6.38, 0.56], [1.5, 8.65, 0.5], [2.78, 2.08, 0.34], [4.04, 8.6, 0.52], [2.77, 10.81, 0.42], [4.03, 4.24, 0.41], [6.54, 5.69, 2.52], [0.21, 3.49, 2.55], [-1.08, 5.7, 2.59], [5.27, 12.28, 2.5], [2.76, 3.51, 2.51], [1.46, 5.68, 2.58], [0.2, 7.91, 2.56], [1.49, 1.34, 2.48], [4.01, 5.68, 2.57], [2.72, 7.89, 2.56], [1.47, 10.1, 2.51], [5.24, 7.88, 2.59], [3.99, 10.09, 2.53], [5.28, 3.52, 2.5], [1.43, 7.15, 4.62], [2.69, 9.35, 4.6], [3.98, 2.78, 4.58], [2.71, 4.96, 4.61], [5.2, 9.35, 4.63], [3.98, 11.54, 4.6], [5.25, 4.97, 4.6], [3.95, 7.16, 4.64], [-1.1, 7.16, 4.62], [0.19, 0.59, 4.58], [6.49, 7.15, 4.6], [0.18, 9.35, 4.58], [1.46, 2.78, 4.57], [0.16, 4.96, 4.61], [2.66, 6.42, 6.7], [3.91, 8.62, 6.72], [2.68, 10.79, 6.67], [3.96, 4.23, 6.66], [6.45, 8.62, 6.66], [5.18, 10.79, 6.72], [6.48, 4.22, 6.66], [5.2, 6.43, 6.66], [0.13, 6.42, 6.68], [-1.12, 8.59, 6.68], [0.15, 2.04, 6.62], [1.4, 8.59, 6.67], [2.68, 2.02, 6.62], [1.4, 4.24, 6.63], [3.93, 5.73, 8.69], [5.19, 7.91, 8.73], [3.89, 10.05, 8.86], [2.64, 12.23, 8.74], [0.11, 3.51, 8.67], [-1.12, 5.7, 8.76], [5.14, 12.24, 8.79], [6.42, 5.66, 8.68], [1.38, 5.68, 8.75], [0.13, 7.86, 8.77], [1.34, 1.3, 8.7], [2.64, 7.86, 8.84], [1.37, 10.01, 8.68], [2.61, 3.5, 8.62], [6.44, 7.07, 10.7], [5.34, 9.49, 10.92], [3.71, 11.49, 10.97], [1.28, 2.77, 10.72], [0.18, 4.89, 10.83], [-1.18, 7.23, 10.85], [4.93, 13.66, 10.86], [1.31, 7.1, 10.94], [-0.12, 9.35, 10.8], [4.07, 7.52, 10.89], [2.44, 9.31, 11.0], [1.16, 11.35, 10.62], [3.68, 5.0, 11.28]], "top_of_the_easiest_route_A": [[3.62, 4.77, 20.0], [0.04, 10.9, 20.0], [2.33, 9.19, 20.1], [1.36, 6.51, 20.11], [0.34, 3.87, 20.05], [6.9, 5.65, 20.02], [3.34, 11.82, 20.03], [-0.98, 8.27, 20.04], [5.62, 10.02, 20.08], [4.63, 7.39, 20.05], [4.9, 8.84, 22.41], [6.29, 11.15, 22.4], [5.03, 13.2, 22.3], [6.22, 6.82, 22.32], [1.11, 6.77, 22.62], [0.08, 9.01, 22.3], [1.11, 2.26, 22.24], [7.39, 9.02, 22.46], [2.48, 8.84, 22.6], [1.38, 11.19, 22.22], [2.27, 4.45, 22.22], [3.82, 10.99, 22.42], [5.09, 4.63, 22.24], [3.55, 6.62, 22.31], [6.21, 7.72, 13.13], [5.14, 5.14, 13.06], [5.13, 12.18, 13.25], [4.02, 9.45, 13.24], [2.96, 6.88, 13.18], [1.93, 4.24, 13.11], [0.94, 1.63, 13.0], [1.58, 11.18, 13.09], [0.68, 8.57, 13.15], [-0.32, 5.95, 13.23], [0.31, 3.82, 15.43], [6.89, 5.58, 15.36], [-0.93, 8.21, 15.49], [5.62, 9.96, 15.5], [4.61, 7.31, 15.46], [3.6, 4.68, 15.4], [0.05, 10.83, 15.4], [3.34, 11.72, 15.42], [2.34, 9.08, 15.47], [1.34, 6.45, 15.49], [1.97, 4.3, 17.73], [0.95, 1.68, 17.71], [0.7, 8.68, 17.78], [-0.31, 6.04, 17.81], [6.26, 7.8, 17.76], [5.24, 5.18, 17.71], [1.7, 11.31, 17.73], [4.99, 12.19, 17.76], [3.98, 9.56, 17.8], [2.97, 6.93, 17.79], [5.33, 6.47, 0.5], [-1.02, 4.29, 0.59], [5.36, 10.89, 0.45], [6.61, 4.29, 0.39], [1.54, 4.26, 0.5], [0.26, 6.51, 0.6], [-0.95, 8.72, 0.37], [0.27, 2.1, 0.41], [2.82, 6.44, 0.56], [1.54, 8.7, 0.5], [2.82, 2.14, 0.32], [4.09, 8.66, 0.52], [2.82, 10.86, 0.41], [4.08, 4.3, 0.39], [6.64, 5.8, 2.5], [0.3, 3.6, 2.55], [-1.0, 5.8, 2.61], [5.37, 12.38, 2.49], [2.86, 3.61, 2.48], [1.54, 5.78, 2.58], [0.28, 8.0, 2.57], [1.59, 1.44, 2.45], [4.1, 5.79, 2.55], [2.8, 7.98, 2.56], [1.56, 10.19, 2.5], [5.33, 7.98, 2.59], [4.08, 10.18, 2.53], [5.38, 3.62, 2.47], [1.54, 7.28, 4.64], [2.82, 9.47, 4.61], [4.13, 2.92, 4.54], [2.84, 5.11, 4.58], [5.33, 9.48, 4.66], [4.12, 11.67, 4.57], [5.39, 5.12, 4.55], [4.07, 7.3, 4.62], [-0.98, 7.29, 4.66], [0.35, 0.74, 4.54], [6.63, 7.31, 4.58], [0.32, 9.48, 4.59], [1.61, 2.93, 4.53], [0.28, 5.1, 4.63], [2.83, 6.59, 6.68], [4.08, 8.77, 6.73], [2.86, 10.96, 6.64], [4.14, 4.42, 6.58], [6.61, 8.81, 6.7], [5.36, 11.0, 6.76], [6.69, 4.42, 6.56], [5.36, 6.63, 6.6], [0.29, 6.59, 6.73], [-0.95, 8.79, 6.7], [0.36, 2.26, 6.55], [1.56, 8.75, 6.7], [2.88, 2.22, 6.59], [1.59, 4.43, 6.61], [4.14, 5.92, 8.68], [5.42, 8.1, 8.82], [4.12, 10.21, 8.77], [2.96, 12.48, 8.54], [0.36, 3.73, 8.67], [-0.96, 5.94, 8.85], [5.38, 13.14, 9.79], [6.68, 5.96, 8.5], [1.6, 5.88, 8.75], [0.26, 8.09, 8.82], [1.63, 1.61, 8.62], [2.85, 8.03, 8.84], [1.6, 10.23, 8.7], [2.89, 3.76, 8.59], [5.56, 5.23, 10.5], [6.99, 7.04, 10.73], [5.64, 9.43, 10.99], [1.76, 3.01, 10.73], [0.44, 4.98, 10.84], [-0.78, 7.32, 11.03], [3.07, 5.22, 10.88], [1.57, 7.1, 10.9], [0.14, 9.6, 10.79], [4.34, 7.37, 10.99], [2.54, 9.21, 11.01], [1.57, 11.86, 10.53], [3.77, 11.37, 11.29]]}, "notes_on_the_results": {"doubts": ["For Br as an interstitial, or on a site beside an interstitial Cu atom, at the interface: at its highest point in either direction the two sides have sheared by 0.4 Å, which one defect couldn't do to a wide interface, so that barrier may depend on the cell's width.", "For Br as an interstitial, or on a site beside an interstitial Cu atom, at the interface: its highest hop along [-101] moves 3 atoms at once, by 6.8 Å in all, in a cell only 8.8 Å wide, so its barrier may depend on that width.", "For Br as an interstitial, or on a site beside an interstitial Cu atom, at the interface: its highest hop along [1-21] moves 3 atoms at once, by 6.8 Å in all, in a cell only 8.8 Å wide, so its barrier may depend on that width."]}, "run_times": ["search for forms and paths on the learned potential PET-MAD, 47 runs (107 to 139 atoms): 2 to 3,303 s each on 8 vCPUs (AMD EPYC, AMD EPYC 9755, Intel Xeon).", "search for forms and paths on the learned potential PET-MAD, 5 runs (137 to 139 atoms): 42 to 6,558 s each on 16 vCPUs (AMD EPYC, AMD EPYC 9755, Intel Xeon).", "force constants on the learned potential PET-MAD, from which DFT's optimiser starts, 37 runs (137 to 139 atoms): 54 to 459 s each on 8 vCPUs (AMD EPYC, AMD EPYC 9755, Intel Xeon).", "r²SCAN relaxations of forms, paths and saddles in the DFT code, 54 runs (137 to 139 atoms): 12 to 604 s each on one H100.", "r²SCAN single point, with a search for lower electronic states, in the DFT code, 24 runs (107 to 139 atoms): 32 to 75 s each on one H100.", "PBEsol stresses of the perfect crystal, for its lattice, in the DFT code (1 atoms): 4 s on 16 vCPUs (AMD EPYC).", "PBEsol single point, with a search for lower electronic states, in the DFT code, 8 runs (137 to 139 atoms): 26 to 37 s each on one H100.", "RPBE stresses of the perfect crystal, for its lattice, in the DFT code (1 atoms): 5 s on 16 vCPUs (AMD EPYC).", "RPBE single point, with a search for lower electronic states, in the DFT code, 8 runs (137 to 139 atoms): 29 to 51 s each on one H100.", "r²SCAN single point, with a search for lower electronic states, in the DFT code (138 atoms): 64 s on one H200.", "PBEsol single point, with a search for lower electronic states, in the DFT code (138 atoms): 25 s on one H200.", "RPBE single point, with a search for lower electronic states, in the DFT code (138 atoms): 27 s on one H200.", "r²SCAN relaxations of forms, paths and saddles in the DFT code, 5 runs (107 to 108 atoms): 136 to 491 s each on 8 vCPUs (AMD EPYC 9755).", "PBEsol single point, with a search for lower electronic states, in the DFT code, 4 runs (107 to 108 atoms): 311 to 722 s each on 8 vCPUs (AMD EPYC, AMD EPYC 9755).", "RPBE single point, with a search for lower electronic states, in the DFT code, 4 runs (107 to 108 atoms): 339 to 756 s each on 8 vCPUs (AMD EPYC, AMD EPYC 9755).", "r²SCAN single point, with a search for lower electronic states, in the DFT code (108 atoms): 371 s on 16 vCPUs (AMD EPYC)."]}